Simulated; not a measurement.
{"formula": "Mg2Pt3Ga", "space_group": "R-3m", "property": "plasma frequency and Fermi velocity", "method": {"name": "r²SCAN", "program": "The DFT code and BoltzTraP2 26.3.1", "known_error": "In our tests on 28 metals, its plasma frequencies missed the measured ones by 13% in the median and were mostly too high, most of all in the magnets Fe and FeSn, at 1.7 and 2.6 times the measured."}, "notes": ["BoltzTraP2 interpolated the bands from 231 irreducible k-points. The sums over the Fermi surface are at 300 K, without spin–orbit coupling. The plasma frequency is Drude's, unscreened. All electrons are taken to have one mean free path λ, which isn't calculated. Correlations that make electrons heavier are left out."], "values": {"plasma_frequency_eV": 4.13, "rms_fermi_velocity_1e5_m_per_s": 6.8, "resistivity_times_mean_free_path_1e-16_ohm_m2": 20.0, "lowest_plasma_frequency_eV": 3.43, "highest_plasma_frequency_eV": 5.27, "resistivity_times_mean_free_path_along_best_axis_1e-16_ohm_m2": 12.7, "resistivity_times_mean_free_path_along_worst_axis_1e-16_ohm_m2": 28.3}, "structure": {"cell": {"a": 5.443, "c": 11.642}, "sites": [["Mg", "6c", 0, 0, 0.3747], ["Pt", "9d", 0.5, 0, 0.5], ["Ga", "3a", 0, 0, 0]], "relaxed_in": "r²SCAN", "starting_structure": "a calculated one from the Alexandria database"}, "ground_state": {"method": "r²SCAN", "program": "dft", "energy_above_hull_meV_per_atom": 46, "magnetic_order": "none"}, "notes_on_the_results": {"notes": ["The plasma frequency is 3.43 eV in the ab plane and 5.27 along c, with a root mean square of 4.13. On their own k-mesh, these sums have 0.23 states per eV and atom at the Fermi level.", "The resistivity times λ is 28.3 × 10⁻¹⁶ Ω m² in the ab plane and 12.7 along c, with a harmonic mean of 20.0."]}, "run_times": {"this_property": ["r²SCAN single point with band energies, 3 runs (6 atoms, 8×8×8 k-mesh): from 15 s (bands at 88 k-points) to 25 s (bands at 320 k-points) on 4 vCPUs (AMD EPYC), summing to 58 s.", "BoltzTraP2, band interpolation and Boltzmann transport, 2 runs (6 atoms, 3 bands): 7 s (88 irreducible k-points) and 7 s (231 irreducible k-points) on 4 vCPUs (AMD EPYC).", "Together these used 4.8 vCPU-minutes."]}}